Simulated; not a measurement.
{"property": "binding energies and charge levels of a defect pair", "host": "β-Ga₂O₃", "formula": "Ga2O3", "space_group": "C2/m", "defect": "F on a site of O next to Sn on a site of Ga", "symbol": "F_O–Sn_Ga", "method": "The defects' values and the gaps are calculated by DFT, and not measured. The main ones are the hybrid HSE06's, with PBE0's and r²SCAN's beside them where those were obtained. The program is the DFT code, a plane-wave PAW code, at 420 eV, with one mean-value k-point in each supercell. In every functional the cell is held at r²SCAN's lattice, and the host's sites and the distances between them are r²SCAN's. At each charge r²SCAN relaxed many starts in the small cell (sites, bonds made or broken, spins and random moves), and the best of those in the main cell. HSE06 then relaxed the best few at the charges that might be stable, with further starts where a carrier might settle on one atom. PBE0, whose gap is wider, relaxed HSE06's lowest states again. Charged cells have Kumagai and Oba's correction (Phys. Rev. B 89, 195205), by our own code, with the static permittivity. Band edges are the perfect crystal's in the same functional, a hybrid's from a coarse mesh plus r²SCAN's change to a fine one, and they aren't shifted to the measured gap. As a check of the size, r²SCAN's lowest structures were relaxed again in the large cell. There is no spin–orbit coupling, dispersion term or vibrational energy. Each run's spin is collinear and fixed. Open shells with no net spin were tried only on dangling bonds in a covalent crystal, or where some moments had turned over by themselves. Holes on separate anions were mostly tried only with parallel spins, so their net spin is undecided.", "known_error": "Against 60 measured levels of pairs, most of them in Si and none a deep one in an oxide, this method's HSE06 missed by 0.09 eV on average and by at most 0.42, so close levels or spins may be in the wrong order, and 14 of the 60 came out metastable or at or beyond a band's edge. Against 18 measured binding energies HSE06 missed by 0.21 eV on average and by at most 0.74, nearly always binding too strongly. Other functionals' values weren't checked against measurements. Levels in wide-gap oxides and nitrides are probably less sure, since they move with the share of exact exchange. The large cell moved about 95% of r²SCAN's levels and bindings by 0.09 eV or less, though it tends to move a layered host's further. Searching 61 defects again, with three times the random moves, found a lower state in HSE06 for 5 of them, by 0.2 to 0.5 eV, and at 7 of 183 stable charges.", "definitions": "The two parts are nearest neighbours of their kinds of site, and an interstitial lies beside its partner or on an atom beside it. A binding energy is the separate parts' energy less the pair's, so it's positive where they attract. At a fixed charge the parts share it in the cheapest way that their counted states allow, which may leave a hole (h⁺) or an electron (e⁻) to the crystal. At a given Fermi level each has its own stable charge, and electrons come and go at that level. A neutral defect is the lowest of its neutral state and its charged ones with their carriers given to the crystal, at the band's edge or self-trapped. Each charge has the lowest sites, shape and spin that were found for it, so a level may join states on unlike sites. Levels are thermodynamic. Stable charges, structures and unlabelled values are HSE06's. A level at or just beyond an edge is of a localised state, and may lie inside the real gap, above all where HSE06's is too narrow. Another functional's values are for the same charges, from its own valence band, and may lie outside its own gap. They're left out where no such state was obtained in it, or its lowest isn't counted. A state isn't counted if a carrier has over 30% of its weight spread on the far half of the atoms, so shallow, hydrogen-like levels are missing, and such a donor or acceptor shows as charged across the gap. Nor is one in which the host breaks down at an extreme charge, by joining its anions with more holes than the parts bring or by further atoms leaving their sites, though most that have a milder charge's shape do count, as do most pairs with v_O at +2. Such states weren't searched in full. A state's energy is its cell's less the perfect cell's, with its electrons exchanged at the valence band's top and no reservoir for its atoms. Its nearest atoms are in Å from its middle. An atom's moment is the spin in its share of the cell, which can be a neighbour's dangling bond's. A small v is a vacancy.", "band_gap_eV": {"HSE06": 4.18, "PBE0": 4.9, "r2SCAN": 3.03}, "binding_energies": {"at_fixed_charge": [{"reaction": "F_O(+1) + Sn_Ga(+1) → F_O–Sn_Ga(+2)", "binding_eV": {"HSE06": -0.77, "PBE0": -0.77, "r2SCAN": -0.75, "r2SCAN_in_the_large_cell": -0.75}}, {"reaction": "F_O(+1) + Sn_Ga(+1) + 2 e⁻ → F_O–Sn_Ga(0)", "binding_eV": {"HSE06": 0.01}}], "by_fermi_level_in_HSE06": [{"fermi_level": "the host's own trapped hole's", "reaction": "F_O(+1) + Sn_Ga(+1) → F_O–Sn_Ga(+2)", "binding_eV": {"HSE06": -0.77}}, {"fermi_level": "mid-gap", "reaction": "F_O(+1) + Sn_Ga(+1) → F_O–Sn_Ga(+2)", "binding_eV": {"HSE06": -0.77}}, {"fermi_level": "the conduction band's bottom", "reaction": "F_O(+1) + Sn_Ga(+1) + 2 e⁻ → F_O–Sn_Ga(0)", "binding_eV": {"HSE06": 0.01}}], "between_neutral_defects_in_HSE06": {"binding_eV": {"HSE06": 0.01}, "with_their_carriers_in_the_crystal": ["F_O(+1)", "Sn_Ga(+1)"]}, "further_apart_in_r2SCAN": {"charge": 2, "about": "Some pairings beyond nearest neighbours, on the nearest pair's kinds of site, each relaxed once at its spin, with no search. A negative energy means that it's bound more strongly.", "pairings": [{"sites_apart_Å": 3.53, "energy_above_the_nearest_pair_eV": {"r2SCAN": -0.38}}, {"sites_apart_Å": 3.65, "energy_above_the_nearest_pair_eV": {"r2SCAN": -0.46}}, {"sites_apart_Å": 4.4, "energy_above_the_nearest_pair_eV": {"r2SCAN": -0.45}}]}}, "stable_charges_in_HSE06": [2, 0], "charge_transition_levels": [{"transition": "(+2/0)", "above_valence_band_eV": {"HSE06": 3.79, "PBE0": 4.19, "r2SCAN": 2.91, "r2SCAN_in_the_large_cell": 2.91}, "below_conduction_band_in_HSE06_eV": 0.39}], "levels_of_metastable_charges_between": [{"transition": "(+2/+1)", "above_valence_band_eV": {"HSE06": 4.04}, "below_conduction_band_in_HSE06_eV": 0.15}, {"transition": "(+1/0)", "above_valence_band_eV": {"HSE06": 3.55}, "below_conduction_band_in_HSE06_eV": 0.63}], "parts_alone": {"F_O": {"stable_charges_in_HSE06": [1], "charge_transition_levels": []}, "Sn_Ga": {"stable_charges_in_HSE06": [1], "charge_transition_levels": []}}, "states": [{"method": "HSE06", "charge": 2, "stable_for_fermi_levels_eV": [0.0, 3.79], "net_spin_μB": 0, "structure": "One Sn lies on a 6-fold site of Ga, with 5 O at 1.99 to 2.07 Å and 1 F at 2.14 Å. One F lies on a 3-fold site of O, with 2 Ga at 1.98 to 2.29 Å and 1 Sn at 2.14 Å. Those two atoms are 2.14 Å apart.", "energy_eV": {"HSE06": -2490.115}, "of_which_Kumagai_Oba_correction_eV": 0.749, "nearest_atoms": ["Sn -0.19 -0.79 0.70", "F 0.19 0.79 -0.70", "Ga -0.35 0.80 -2.60", "O -2.12 -0.71 0.22", "O 0.18 -2.29 -0.57", "O 1.76 -0.67 1.25", "O -0.32 -2.27 2.09", "O -0.35 0.84 1.97", "Ga -0.21 2.50 0.76"], "next_state_found": {"method": "HSE06", "higher_by_eV": {"HSE06": 0.06}, "net_spin_μB": 0, "structure": "One F lies on a 4-fold site of O, with 3 Ga at 2.01 to 2.41 Å and 1 Sn at 2.16 Å. One Sn lies on a 6-fold site of Ga, with 5 O at 1.98 to 2.08 Å and 1 F at 2.16 Å. Those two atoms are 2.16 Å apart."}}, {"method": "HSE06", "charge": 1, "stable_for_fermi_levels_eV": null, "net_spin_μB": 1, "structure": "One F lies 0.50 Å from a 3-fold site of O, with 2 Ga at 1.90 to 2.10 Å. One Sn lies on a 6-fold site of Ga, with 5 O at 2.07 to 2.22 Å and 1 F at 2.48 Å. Those two atoms are 2.48 Å apart. Its largest moments, in μB, are 0.35 on Sn, 0.10 on F and 0.10 on O.", "energy_eV": {"HSE06": -2486.08}, "of_which_Kumagai_Oba_correction_eV": 0.234}, {"method": "HSE06", "charge": 0, "stable_for_fermi_levels_eV": [3.79, 4.18], "net_spin_μB": 0, "structure": "One F lies 0.92 Å from a 3-fold site of O, with 2 Ga at 1.87 to 2.06 Å. One Sn lies on a 6-fold site of Ga, with 5 O at 2.12 to 2.41 Å and 1 F at 2.70 Å. Those two atoms are 2.70 Å apart.", "energy_eV": {"HSE06": -2482.526}, "of_which_Kumagai_Oba_correction_eV": 0, "nearest_atoms": ["F 0.33 -1.13 -0.66", "Sn -0.33 1.13 0.66", "Ga -0.51 -0.39 -2.15", "Ga -0.37 -2.05 1.04", "O 0.06 2.95 -0.35", "O -2.48 1.20 0.61", "O -0.50 2.67 2.28", "O 1.68 1.15 1.69", "O -0.48 -0.55 2.38", "O -0.06 -3.53 -0.18", "O 2.58 -1.92 -1.49", "O -1.49 -1.92 -2.34", "O 1.55 -1.94 1.60"], "next_state_found": {"method": "HSE06", "higher_by_eV": {"HSE06": 0.19}, "net_spin_μB": 0, "structure": "One F lies 0.75 Å from a 3-fold site of O, with 2 Ga at 1.85 to 1.96 Å and 1 O at 2.35 Å. One Sn lies 0.32 Å from a 4-fold site of Ga, with 3 O at 2.01 to 2.06 Å and 1 F at 2.43 Å. Those two atoms are 2.43 Å apart."}}], "search": {"charges_tried": [-2, -1, 0, 1, 2], "r2SCAN_relaxations_in_the_small_cell": 337, "r2SCAN_relaxations_in_the_main_cell": 34, "HSE06_relaxations": 12}, "host_crystal": {"lattice": "relaxed in r²SCAN", "primitive_cell_Å": ["0.0000 3.0389 0.0000", "-1.3883 0.0000 5.6397", "6.1273 -1.5195 0.0024"], "atoms_Å": ["Ga 0.7000 0.0000 1.6630", "Ga 4.0390 1.5195 3.9792", "Ga 3.9246 0.0000 1.0480", "Ga 0.8144 1.5195 4.5941", "O 1.1667 0.0000 3.4363", "O 3.5723 1.5195 2.2059", "O 2.0360 0.0000 0.3591", "O 2.7030 1.5195 5.2830", "O 5.0319 0.0000 4.2674", "O -0.2929 1.5195 1.3748"], "static_permittivity_in_r2SCAN_xx_yy_zz": [10.2, 10.4, 12.2], "supercells": {"small": {"atoms": 80, "nearest_image_Å": 9.5}, "main": {"atoms": 170, "nearest_image_Å": 12.6, "matrix": [[-2, -2, -1], [-4, 1, 0], [1, -1, -2]], "k_point": [0.23, -0.188, -0.083]}, "large": {"atoms": 340, "nearest_image_Å": 16.3}}}, "notes_on_the_results": {"notes_with_values_in_HSE06_unless_they_name_another_method": ["In HSE06 the host traps a hole by itself, 0.24 eV from the band's edge, so a further one that a defect holds no more than 0.05 eV deeper isn't counted."]}, "run_times": ["search of many r²SCAN relaxations, four at a time, in the small cell, 9 runs (80 atoms): 839 to 1,920 s each on 16 vCPUs (AMD EPYC).", "r²SCAN relaxation, in the main cell, 39 runs: 52 to 432 s each on 8 vCPUs (AMD EPYC, Intel Xeon).", "HSE06 band edges, in the primitive cell (10 atoms): 16 s on 32 vCPUs (AMD EPYC).", "r²SCAN band edges, in the primitive cell, 2 runs (10 atoms): 4 to 44 s each on 32 vCPUs (AMD EPYC).", "HSE06 relaxation, in the main cell, 13 runs: 7 to 18 s each on one H100.", "r²SCAN relaxation, in the large cell: 58 s on 32 vCPUs (AMD EPYC).", "r²SCAN relaxation, in the large cell, 2 runs: 6 s each on one H100.", "PBE0 relaxation, in the main cell, 3 runs: 6 to 7 s each on one H100.", "PBE0 band edges, in the primitive cell (10 atoms): 13 s on 32 vCPUs (AMD EPYC)."]}